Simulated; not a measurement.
{"formula": "Ni5SbP", "space_group": "P4/mmm", "property": "magnetic moments under pressure", "method": {"name": "r²SCAN, from cells of slightly less and more volume with the shape and atoms relaxed, at 0 K", "program": "dft", "known_error": "In our tests of r²SCAN on three strongly magnetic metals, the net moment's fall with pressure was within 12% of the measured one in two of them, but three times too small in YFe₂, and in 29 crystals whose d ln m/d ln V was 1 or more, another meta-GGA found no magnetic order in half, and typically differed by a factor of two in the rest."}, "notes": ["The values leave out spin–orbit coupling."], "caution": "The crystal's structure or ground state is in some doubt; see the notes after the results.", "values": {"log_moment_slope_with_log_volume": 7.77, "hydrostatic_bulk_modulus_GPa": 193}, "structure": {"cell": {"a": 3.68, "c": 6.286}, "sites": [["Ni", "1a", 0, 0, 0], ["Ni", "4i", 0, 0.5, 0.2975], ["Sb", "1c", 0.5, 0.5, 0], ["P", "1b", 0, 0, 0.5]], "relaxed_in": "r²SCAN", "starting_structure": "a guess, made by putting other elements into another crystal's structure, and relaxing or resizing it with learned potentials"}, "ground_state": {"method": "r²SCAN", "program": "dft", "energy_above_hull_meV_per_atom": 5, "magnetic_order": "ferromagnetic", "kind_of_order_is_decided_in_this_method": false}, "notes_on_the_results": {"notes": ["With 2% less and more volume (steps of 0.02 in ln V), and the shape and atoms relaxed, in the same magnetic order, the pressure changes by +4.04 and −3.66 GPa, which is a bulk modulus of 193 GPa. Each 1% of volume changes a by 0.33% and c by 0.34%.", "The integral of the spin density's size, which is 0.06 μB per atom, changes by −16.16% when squeezed and by +14.92% when stretched, so d ln m/d ln V is 7.77. The net moment changes by −0.055 and +0.051 μB per formula unit.", "The remaining notes are on the crystal's structure and ground state.", "The magnetic order is undecided, since the lowest states are too close to rank with confidence. DFT often gives a metal weak moments that the real one lacks, so this one's may not be real."]}, "run_times": {"this_property": ["r²SCAN relaxation in a fixed cell, 5 runs (7 atoms, 980 k-points, spin-polarised): from 9 s (1 step) to 17 s (3 steps) on 16 vCPUs (AMD EPYC), summing to 61 s."]}}